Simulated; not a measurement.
{"material": "amorphous SiO₂/largely crystalline HfO₂ with an oxide layer of 75% Tl and 25% Sc", "family": "dipole layers between amorphous silica and largely crystalline hafnia", "design": {"dopant": "Sc", "codopant": "Tl", "share": 75}, "added_cations_1e14_per_cm2": {"Sc": 1.81, "Tl": 5.44}, "method": "Learned potentials made this structure. NEP89 quenched the two films, and PET-MAD relaxed them, and then, with every mass set to 25 u, melted the middle of the stack at 5000 K, held it at 3200 K for 4.5 ps, cooled it to 1400 K in 9 ps and then to 100 K, and relaxed it. r²SCAN at 500 eV (PAW, Γ point, dipole correction) then relaxed it for up to 12 steps, towards 0.12 eV/Å. Atoms tagged 0 stayed where the potentials put them, and those tagged 2 moved as one body. The undoped stacks' and crystalline oxides' values were calculated beforehand in the DFT code, with the same PAW files. A threshold shift is the vacuum step of a blank, which is the same stack with a layer of HfO₂, less this stack's.", "check_against_measurements": "This method missed its check: for six elements, differences between mean shifts were 0.32 V off, where 0.25 was allowed and predicting no change gives 0.44. That supports a large change's direction, and not its size. The other quantities are unchecked. Measured with Sc alone, in other stacks: −0.05 V for a whole film of its oxide, with fixed charge taken out (Adachi et al., ECS Transactions 11(4), 157, 2007). No measured shift was compared for Tl.", "limits": "There is no silicon channel, gate metal or fixed charge, and the layer was put at the interface by hand. The potentials have no explicit long-range electrostatics. PET-MAD's energies favour large dipoles more than r²SCAN's do, so it probably exaggerates differences between layers. The slab's free faces can set its gap. The melt's height is fixed by an assumed volume for each oxide, which the added thickness mostly repeats.", "note": "This is one small glass. Its step scatters from glass to glass by 0.6 to 1.2 V, depending on the layer, so only the mean of many is a prediction. A state's shares are as the DFT code divides it among the atoms, and another division would give other shares.", "zero_of_the_shifts": "The blank only adds HfO₂ to HfO₂, which should shift nothing, yet its vacuum step lies 0.26 ± 0.05 V from that of the stack with no layer, for an unknown cause. So the zero of these shifts is unsure by about that much, and those from the blank were mostly more negative than the measured ones.", "threshold_shift_of_all_cells_V": {"mean": -1.043, "standard_error": 0.072, "cells": 125, "mean_from_the_stack_with_no_layer": -0.776}, "r2SCAN": {"vacuum_step_hafnia_less_silica_eV": 0.178, "slab_gap_eV": 2.59, "highest_filled_state_shares": {"O": 0.62, "Si": 0.0, "Hf": 0.04, "Sc": 0.0, "Tl": 0.34}, "lowest_empty_state_shares": {"O": 0.28, "Si": 0.0, "Hf": 0.04, "Sc": 0.01, "Tl": 0.66}, "threshold_shift_V": -2.177, "largest_force_left_eV_per_angstrom": 0.105, "dopants": {"Sc": {"effective_coordination_number": 4.87, "oxygen_bond_angstrom": 2.073, "share_of_its_oxygens_on_Si": 0.0, "share_of_its_oxygens_on_Hf": 1.0}, "Tl": {"effective_coordination_number": 3.04, "oxygen_bond_angstrom": 2.565, "share_of_its_oxygens_on_Si": 0.21, "share_of_its_oxygens_on_Hf": 0.86}}, "Si_O_Si_bridges": 47, "oxygens_on_one_Si": 2, "O_O_bonds": 0}, "HSE06_on_that_structure": {"vacuum_step_hafnia_less_silica_eV": 0.229, "slab_gap_eV": 3.155}, "structure_from_the_learned_potentials": {"cell_angstrom": [10.5, 10.5, 29.0], "elements": "O O O O Si O O Si O O O Si O O Si O O Si O O O O O O O O O O Si O Si O Si O O Si O Si O O O O Si O Si O O Si O O Si Si Si O O Si O O O O O Si Si O Si Si O Si Si Si O O O O O O O O O O O Hf Hf O Hf Hf O O O O O O O O O O O O O Hf O Hf O Hf O O O Hf O O O O Hf O O O O O Hf O Hf O Hf Hf Hf Hf Hf Hf Hf Hf O O O Hf Hf O O Hf O O O Hf O Hf Sc Tl O Tl O O Tl O Tl O Sc Tl O Tl", "tags": "10111101010011110011001101001001100010001001010101010111000000010100100111211111222121211122212122222212121112221111221211211111212212222222111211111111111111", "positions_angstrom": [[0.851, 1.893, 9.802], [8.316, 8.392, 5.393], [4.785, 3.996, 11.668], [1.482, 0.301, 12.101], [1.763, 1.792, 12.668], [8.812, 5.038, 12.568], [6.318, 6.711, 5.214], [4.69, 2.376, 11.581], [1.421, 1.264, 5.468], [6.7, 0.516, 9.995], [6.534, 1.057, 5.893], [5.37, 5.598, 5.906], [4.572, 9.401, 10.312], [4.437, 5.081, 9.446], [8.631, 8.868, 11.439], [0.604, 2.831, 12.019], [9.181, 1.003, 5.534], [1.27, 0.757, 8.765], [7.828, 10.089, 12.178], [8.833, 1.679, 11.182], [0.269, 9.429, 5.669], [5.67, 9.144, 5.701], [8.118, 7.492, 12.093], [3.301, 7.431, 9.094], [2.613, 5.385, 7.509], [6.714, 5.546, 10.933], [7.86, 4.992, 8.07], [8.038, 2.604, 7.251], [5.122, 5.376, 10.877], [3.978, 0.631, 5.669], [2.709, 4.539, 6.125], [9.116, 6.124, 10.082], [3.708, 8.032, 10.552], [3.137, 3.019, 6.422], [5.168, 0.045, 7.966], [8.206, 8.943, 8.293], [1.315, 9.882, 9.615], [0.126, 0.5, 6.052], [1.202, 4.577, 5.532], [2.591, 0.856, 7.838], [3.349, 2.092, 12.449], [9.595, 8.329, 7.714], [6.825, 8.054, 5.975], [4.476, 6.821, 11.361], [2.78, 1.459, 6.337], [4.417, 1.592, 10.156], [8.992, 4.563, 5.731], [8.194, 5.982, 11.442], [10.44, 6.802, 5.74], [6.167, 1.8, 12.136], [10.389, 5.257, 6.213], [1.212, 9.507, 11.19], [3.793, 6.082, 8.35], [10.249, 8.95, 11.604], [9.522, 3.678, 9.845], [7.377, 0.952, 11.391], [3.939, 5.173, 5.237], [8.042, 10.459, 7.728], [7.034, 8.044, 7.604], [0.086, 0.824, 7.664], [4.993, 6.322, 7.306], [9.786, 8.22, 6.099], [7.77, 4.099, 6.721], [8.24, 8.884, 9.882], [9.235, 4.966, 8.94], [5.159, 0.243, 9.562], [6.305, 4.276, 6.062], [5.329, 0.082, 6.343], [10.159, 2.512, 10.709], [7.97, 1.132, 6.616], [10.423, 5.112, 7.848], [2.366, 8.38, 11.414], [7.212, 7.026, 20.013], [10.07, 5.226, 18.025], [5.772, 7.045, 23.732], [1.959, 7.086, 19.999], [4.642, 1.803, 18.17], [4.675, 3.588, 20.09], [4.704, 0.024, 20.1], [4.712, 8.743, 18.157], [8.535, 1.794, 21.969], [1.815, 8.791, 23.358], [4.401, 0.042, 22.259], [2.138, 5.51, 18.068], [9.649, 3.544, 22.259], [6.026, 5.245, 19.665], [5.813, 5.288, 21.776], [2.218, 8.687, 17.942], [1.111, 6.753, 15.553], [9.904, 6.992, 20.129], [8.214, 7.04, 23.784], [2.962, 0.041, 23.782], [3.286, 5.292, 21.97], [3.438, 0.3, 16.275], [0.522, 7.044, 23.73], [7.231, 2.291, 17.806], [5.772, 3.541, 23.733], [0.565, 8.79, 21.773], [2.963, 3.541, 23.786], [1.814, 5.291, 23.358], [8.214, 0.041, 23.782], [7.067, 8.79, 23.359], [4.65, 5.384, 18.151], [1.815, 1.789, 23.358], [4.695, 7.026, 20.162], [0.563, 5.292, 21.772], [9.898, 3.582, 20.146], [8.622, 3.554, 18.513], [1.884, 3.545, 19.775], [3.286, 1.793, 21.969], [8.537, 8.791, 21.969], [8.534, 5.292, 21.968], [8.584, 6.96, 18.541], [10.038, 2.144, 17.986], [2.123, 1.614, 18.126], [10.009, 0.003, 20.074], [8.214, 3.543, 23.786], [5.813, 1.783, 21.776], [0.917, 4.984, 16.415], [0.562, 1.783, 21.774], [3.482, 0.02, 18.431], [7.158, 0.079, 19.502], [7.066, 1.79, 23.36], [6.189, 8.848, 19.628], [3.452, 7.038, 18.616], [0.849, 5.294, 19.723], [0.698, 1.72, 19.619], [1.851, 1.406, 16.112], [4.4, 3.543, 22.262], [6.099, 1.808, 19.601], [2.963, 7.041, 23.783], [5.814, 8.789, 21.776], [1.999, 10.422, 19.84], [9.651, 0.042, 22.257], [7.066, 5.291, 23.36], [3.286, 8.792, 21.969], [0.522, 3.543, 23.728], [4.401, 7.043, 22.259], [5.773, 0.043, 23.732], [0.522, 0.042, 23.73], [0.555, 10.411, 15.969], [0.738, 8.826, 19.671], [7.332, 8.34, 17.864], [9.651, 7.042, 22.257], [0.902, 8.555, 16.45], [0.76, 5.57, 12.935], [9.952, 4.298, 15.276], [8.124, 5.729, 14.829], [7.23, 3.535, 20.003], [10.117, 8.308, 17.931], [8.532, 0.192, 17.218], [1.439, 1.939, 14.201], [5.936, 8.647, 15.948], [7.511, 5.278, 18.095], [3.349, 3.578, 18.413], [5.607, 2.136, 15.934], [2.285, 3.502, 16.362], [9.252, 2.238, 14.364]]}, "structure_after_r2SCAN": {"cell_angstrom": [10.5, 10.5, 29.0], "elements": "O O O O Si O O Si O O O Si O O Si O O Si O O O O O O O O O O Si O Si O Si O O Si O Si O O O O Si O Si O O Si O O Si Si Si O O Si O O O O O Si Si O Si Si O Si Si Si O O O O O O O O O O O Hf Hf O Hf Hf O O O O O O O O O O O O O Hf O Hf O Hf O O O Hf O O O O Hf O O O O O Hf O Hf O Hf Hf Hf Hf Hf Hf Hf Hf O O O Hf Hf O O Hf O O O Hf O Hf Sc Tl O Tl O O Tl O Tl O Sc Tl O Tl", "tags": "10111101010011110011001101001001100010001001010101010111000000010100100111211111222121211122212122222212121112221111221211211111212212222222111211111111111111", "positions_angstrom": [[0.865, 1.906, 9.796], [8.316, 8.392, 5.393], [4.817, 3.987, 11.66], [1.498, 0.281, 12.144], [1.777, 1.761, 12.756], [8.76, 4.967, 12.529], [6.318, 6.711, 5.214], [4.696, 2.364, 11.603], [1.421, 1.264, 5.468], [6.719, 0.524, 9.988], [6.534, 1.057, 5.893], [5.37, 5.598, 5.906], [4.602, 9.393, 10.304], [4.427, 5.074, 9.441], [8.642, 8.855, 11.435], [0.622, 2.778, 12.064], [9.181, 1.003, 5.534], [1.27, 0.757, 8.765], [7.844, 10.084, 12.165], [8.845, 1.676, 11.168], [0.269, 9.429, 5.669], [5.67, 9.144, 5.701], [8.131, 7.479, 12.082], [3.324, 7.438, 9.085], [2.613, 5.385, 7.509], [6.717, 5.566, 10.889], [7.86, 4.992, 8.07], [8.038, 2.604, 7.251], [5.13, 5.372, 10.868], [3.978, 0.631, 5.669], [2.709, 4.539, 6.125], [9.114, 6.127, 10.066], [3.726, 8.033, 10.552], [3.137, 3.019, 6.422], [5.168, 0.045, 7.966], [8.206, 8.943, 8.293], [1.316, 9.895, 9.625], [0.126, 0.5, 6.052], [1.202, 4.577, 5.532], [2.591, 0.856, 7.838], [3.355, 2.087, 12.468], [9.595, 8.329, 7.714], [6.825, 8.054, 5.975], [4.485, 6.816, 11.353], [2.78, 1.459, 6.337], [4.43, 1.585, 10.168], [8.992, 4.563, 5.731], [8.201, 5.972, 11.434], [10.44, 6.802, 5.74], [6.175, 1.784, 12.143], [10.389, 5.257, 6.213], [1.227, 9.509, 11.204], [3.793, 6.082, 8.35], [10.256, 8.952, 11.581], [9.558, 3.679, 9.845], [7.395, 0.954, 11.392], [3.939, 5.173, 5.237], [8.042, 10.459, 7.728], [7.034, 8.044, 7.604], [0.086, 0.824, 7.664], [4.993, 6.322, 7.306], [9.786, 8.22, 6.099], [7.77, 4.099, 6.721], [8.24, 8.883, 9.874], [9.235, 4.966, 8.94], [5.177, 0.244, 9.57], [6.305, 4.276, 6.062], [5.329, 0.082, 6.343], [10.184, 2.514, 10.738], [7.97, 1.132, 6.616], [10.423, 5.112, 7.848], [2.392, 8.395, 11.409], [6.783, 7.067, 20.412], [9.61, 5.183, 18.344], [5.356, 7.058, 24.117], [1.515, 7.09, 20.37], [4.097, 1.855, 18.577], [4.232, 3.626, 20.468], [4.26, 0.048, 20.478], [4.224, 8.755, 18.557], [8.118, 1.806, 22.355], [1.398, 8.803, 23.743], [3.985, 0.054, 22.644], [1.684, 5.496, 18.442], [9.232, 3.556, 22.644], [5.587, 5.281, 20.062], [5.397, 5.301, 22.161], [1.732, 8.721, 18.303], [0.62, 6.755, 16.013], [9.47, 6.992, 20.478], [7.798, 7.052, 24.169], [2.546, 0.054, 24.168], [2.87, 5.305, 22.356], [3.206, 0.243, 16.637], [0.105, 7.056, 24.115], [6.692, 2.362, 18.202], [5.356, 3.554, 24.119], [0.148, 8.802, 22.158], [2.546, 3.554, 24.171], [1.398, 5.304, 23.743], [7.797, 0.053, 24.167], [6.65, 8.803, 23.744], [4.199, 5.407, 18.536], [1.399, 1.802, 23.743], [4.255, 7.042, 20.532], [0.147, 5.305, 22.157], [9.46, 3.648, 20.534], [8.144, 3.577, 18.936], [1.425, 3.494, 20.063], [2.869, 1.805, 22.355], [8.12, 8.803, 22.354], [8.118, 5.305, 22.353], [8.114, 6.998, 18.914], [9.466, 2.11, 18.45], [1.516, 1.429, 18.337], [9.56, -0.014, 20.453], [7.797, 3.556, 24.171], [5.396, 1.796, 22.161], [0.477, 4.944, 16.782], [0.146, 1.795, 22.159], [3.016, 0.026, 18.824], [6.687, 0.117, 19.831], [6.649, 1.802, 23.745], [5.727, 8.866, 20.009], [2.98, 7.051, 19.004], [0.381, 5.276, 20.094], [0.241, 1.692, 19.968], [1.683, 1.389, 16.325], [3.984, 3.555, 22.647], [5.604, 1.846, 19.992], [2.546, 7.054, 24.169], [5.397, 8.802, 22.161], [1.562, 10.432, 20.252], [9.235, 0.055, 22.642], [6.649, 5.304, 23.745], [2.869, 8.804, 22.354], [0.106, 3.556, 24.113], [3.984, 7.056, 22.644], [5.356, 0.055, 24.117], [0.105, 0.054, 24.115], [0.279, 10.478, 16.082], [0.285, 8.836, 20.054], [6.832, 8.355, 18.246], [9.235, 7.055, 22.642], [0.43, 8.602, 16.803], [0.571, 5.265, 13.414], [9.748, 4.117, 15.451], [7.635, 4.949, 14.741], [6.776, 3.551, 20.424], [9.637, 8.38, 18.288], [8.002, 0.206, 17.685], [1.504, 1.862, 14.306], [5.317, 8.693, 16.334], [7.048, 5.315, 18.5], [2.933, 3.652, 18.773], [5.188, 2.28, 16.36], [1.914, 3.478, 16.719], [9.24, 1.626, 14.74]]}, "run_times": ["melt and quench of 2 cells with the learned potential PET-MAD, 64 runs (158 atoms): 2,250 to 5,019 s each on 4 vCPUs (AMD EPYC, Intel Xeon).", "r²SCAN relaxation, 125 runs (158 atoms): 89 to 966 s each on 16 vCPUs (AMD EPYC, Intel Xeon).", "HSE06 single point, 4 runs (158 atoms): 521 to 695 s each on 16 vCPUs (AMD EPYC, Intel Xeon)."]}